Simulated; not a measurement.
{"material": "LiB", "space_group": "P6_3/mmc (194)", "method": "Plane-wave PAW DFT in our DFT code, on a perfect, fully ordered crystal, which may really be disordered, or stable only at another pressure or temperature. The main method, r²SCAN, relaxed it at 0 K within its space group, and searched its primitive cell for a lower electronic or magnetic state. Its Fermi surface is in r²SCAN, PBEsol, LAK (the meta-GGA of Lebeda, Aschebrock and Kümmel) and HSE06, all from that structure and any moments, with no further search. Spin–orbit coupling is left out unless it's named. The interpolated bands were cut into sheets at a row of energies, for a thermal mean at 295 K, and Chambers's formula was summed over the electrons' semiclassical orbits on them, without magnetic breakdown. Except in any section on phonons, the scattering isn't calculated. Every state is assumed to have either the same mean free path λ or the same relaxation time, whose size then cancels from the weak-field Hall coefficient.", "definitions": "The Hall tensor R is that of E = (R B) × J, and is negative for electrons. Its mean is a third of its trace. The Hall density is 1/|eR|, from that mean, and counts the carriers only for a single round pocket. ρλ is the resistivity times an equal path, and its mean is that of the mean conductivity. The Hall mobility is the size of the mean R over the mean resistivity, so in an anisotropic metal it mixes directions. It's left out where the anisotropy is extreme, or puts it above the mobility for every choice of axes. The ballistic conductance is per area of the named plane. x lies along a, y in the plane of a and b, and z at right angles to both.", "tests": "Our tests, as shares of a Hall tensor's largest component (or of 0.5e-10 m³/C, if that is more), for assumed scattering: in the main method, finer meshes and sheets moved about 4,000 metals' tensors at 0 K by a median 0.3%, about one in 100 by over 10%, and the worst by 56%. Our own sum over the triangles stands in for the orbits where the usual sheets failed, where ρλ differs over tenfold between directions, or where the tensors at 0 and 295 K lie very far apart. In PBEsol, VASP with BoltzTraP2 repeated 131 cells of up to 8 atoms within a median 2.5% for equal paths and 5% for equal times, though a tenth were over about 20% off, and the worst 73%. The finer settings moved the mean transverse magnetoresistance at 100 T nm by a median 0.3% of itself and up to 20%, where it's over 0.001%. HSE06's k-mesh is twice as coarse as the others', and neither it nor the phonons' meshes were tested.", "lab_check": "Our Hall coefficients missed their lab check, which was fixed beforehand for equal paths. In 15 nonmagnetic compounds at room temperature, two of them silicides and none an aluminide, the main method's differed from the measured ones by a median 59%, with one sign wrong, and 5 of 14 elements' signs were wrong too. For equal times the compounds' differed by 57%, with no sign wrong. With the phonons' own scattering they differed by 39%, with no sign wrong, in the 14 that gave a value. Most of the measurements are of films or were read off figures, and three doubtful ones were left out. Other studies of three of our worst misses, which we looked for only afterwards, differ from those used by up to tenfold and lie nearer to ours, so these figures may overstate our errors up to twofold.", "doubts": ["Some of these results are doubtful; see the notes after them."], "with_the_phonons'_scattering": {"method": "The linearised Boltzmann equation was solved at 295 K, at each functional's own 0 K lattice and without spin–orbit coupling, with harmonic phonons and their couplings from density-functional perturbation theory. It leaves out thermal expansion, anharmonicity, defects and all other scattering. The mean free path is ρλ over the resistivity, averaged over three axes.", "no_result": {"r²SCAN": "Its harmonic phonons have imaginary modes, of up to 12i meV, beside which the scattering has no converged value.", "PBEsol": "Its harmonic phonons have imaginary modes, of up to 13i meV, beside which the scattering has no converged value.", "RPBE": "Its harmonic phonons have imaginary modes, of up to 12i meV, beside which the scattering has no converged value."}}, "Hall_coefficient_at_295_K_for_assumed_scattering_1e-10_m3_C": {"r²SCAN": {"equal_mean_free_paths": {"field along a": -5.53, "field along c": 0.552, "mean": -3.51}, "equal_relaxation_times": {"field along a": 1.09, "field along c": 7.88, "mean": 3.35}}, "PBEsol": {"equal_mean_free_paths": {"field along a": -5.71, "field along c": -0.229, "mean": -3.88}, "equal_relaxation_times": {"field along a": 0.801, "field along c": 7.15, "mean": 2.92}}, "LAK": {"equal_mean_free_paths": {"field along a": -5.77, "field along c": 0.52, "mean": -3.68}, "equal_relaxation_times": {"field along a": 1.22, "field along c": 8.09, "mean": 3.51}}, "HSE06": {"equal_mean_free_paths": {"field along a": -6.65, "field along c": -1.41, "mean": -4.9}, "equal_relaxation_times": {"field along a": 0.932, "field along c": 7.55, "mean": 3.14}}}, "its_mean_for_equal_paths": {"sign": "All 4 methods with a value have it negative, though they share that assumption.", "range_across_methods_1e-10_m3_C": 1.39, "as_percent_of_their_mean_size": 35.0, "equal_times_give_the_opposite_sign_in": ["r²SCAN", "PBEsol", "LAK", "HSE06"]}, "by_band_in_r²SCAN_for_equal_paths": {"about": "The bands near the Fermi level, upwards in energy, but for those with next to no part. Two that a screw axis sticks together on a face of the zone count as one.", "bands": [{"percent_of_the_conductivity": 35.5, "part_of_the_mean_Hall_coefficient_1e-10_m3_C": 6.62}, {"percent_of_the_conductivity": 64.5, "part_of_the_mean_Hall_coefficient_1e-10_m3_C": -10.1}]}, "magnetoresistance": {"about": "The rise of the resistivity in a field, in % and to no finer than 0.001, for equal paths. It depends only on the field times the path. A mean is over fields and currents along x, y and z. These values have no lab check.", "transverse_mean": {"r²SCAN": {"100 T nm": 1.5, "1000 T nm": 40.0}, "PBEsol": {"100 T nm": 1.5, "1000 T nm": 41.0}, "LAK": {"100 T nm": 1.6, "1000 T nm": 41.0}, "HSE06": {"100 T nm": 1.6, "1000 T nm": 42.0}}, "longitudinal_mean": {"r²SCAN": {"100 T nm": 0.89, "1000 T nm": 15.0}, "PBEsol": {"100 T nm": 0.81, "1000 T nm": 14.0}, "LAK": {"100 T nm": 0.93, "1000 T nm": 15.0}, "HSE06": {"100 T nm": 0.9, "1000 T nm": 14.0}}, "in_r²SCAN_at_100_T_nm": {"field along x": {"current along x": 1.2, "current along y": 2.6, "current along z": 1.8}, "field along y": {"current along x": 2.5, "current along y": 1.3, "current along z": 1.8}, "field along z": {"current along x": 0.29, "current along y": 0.29, "current along z": 0.13}}}, "Fermi_surface": {"r²SCAN": {"rho_lambda_1e-16_ohm_m2": {"along a": 61.8, "along c": 7.23, "mean": 17.6}, "mean_speed_1e5_m_s": 8.57, "ballistic_conductance_1e15_S_m2": {"(0001)": 0.759, "(10-10)": 0.205, "(11-20)": 0.209, "(10-11)": 0.573}}, "PBEsol": {"rho_lambda_1e-16_ohm_m2": {"along a": 56.8, "along c": 7.56, "mean": 17.9}, "mean_speed_1e5_m_s": 8.06, "ballistic_conductance_1e15_S_m2": {"(0001)": 0.733, "(10-10)": 0.212, "(11-20)": 0.216, "(10-11)": 0.555}}, "LAK": {"rho_lambda_1e-16_ohm_m2": {"along a": 65.8, "along c": 7.15, "mean": 17.6}, "mean_speed_1e5_m_s": 8.7, "ballistic_conductance_1e15_S_m2": {"(0001)": 0.762, "(10-10)": 0.197, "(11-20)": 0.201, "(10-11)": 0.575}}, "HSE06": {"rho_lambda_1e-16_ohm_m2": {"along a": 61.0, "along c": 7.6, "mean": 18.3}, "mean_speed_1e5_m_s": 9.45, "ballistic_conductance_1e15_S_m2": {"(0001)": 0.725, "(10-10)": 0.202, "(11-20)": 0.205, "(10-11)": 0.549}}}, "at_0_K": {"Hall_coefficient_1e-10_m3_C": {"r²SCAN": {"equal_mean_free_paths": {"field along a": -5.39, "field along c": 0.756, "mean": -3.34}, "equal_relaxation_times": {"field along a": 1.07, "field along c": 7.79, "mean": 3.31}}}, "largest_change_of_a_component_with_finer_meshes_and_sheets_in_r²SCAN": {"equal_mean_free_paths": {"1e-10_m3_C": 0.2, "percent_of_the_largest_component": 3.6}, "equal_relaxation_times": {"1e-10_m3_C": 0.012, "percent_of_the_largest_component": 0.2}}}, "copper_calculated_likewise": {"Hall_coefficient_at_295_K_1e-10_m3_C": {"with_the_phonons'_scattering": {"r²SCAN": -0.399, "PBEsol": -0.389, "RPBE": -0.477}, "equal_mean_free_paths": {"r²SCAN": -0.357, "PBEsol": -0.358, "LAK": -0.35, "HSE06": -0.375}, "equal_relaxation_times": {"r²SCAN": -0.452, "PBEsol": -0.453, "LAK": -0.444, "HSE06": -0.472}}, "transverse_magnetoresistance_at_100_T_nm_percent": {"r²SCAN": 0.027, "PBEsol": 0.027, "LAK": 0.027, "HSE06": 0.028}}, "structure_in_r²SCAN": {"conventional_cell": {"lengths_A": [4.0231, 4.0231, 3.0998], "angles_deg": [90.0, 90.0, 120.0]}, "primitive_vectors_A": [[4.0231, 0.0, 0.0], [-2.0115, 3.4841, 0.0], [0.0, 0.0, 3.0998]], "fractional_sites": [["Li", 0.3333, 0.6667, 0.25], ["Li", 0.6667, 0.3333, 0.75], ["B", 0.0, 0.0, 0.25], ["B", 0.0, 0.0, 0.75]]}, "notes_on_the_results": {"doubts": ["Its lattice has imaginary harmonic phonons at 295 K in r²SCAN, PBEsol and RPBE, of up to 13i meV. Whether the real crystal keeps this structure wasn't calculated.", "The mean Hall coefficient's sign depends on the scattering: r²SCAN's for equal paths is the opposite of that for equal times, and so may be wrong.", "In r²SCAN its bands' parts of the mean Hall coefficient for equal paths nearly cancel, so unequal scattering could change even its sign.", "In r²SCAN its ρλ differs 8.6-fold between directions, so a polycrystal's Hall coefficient can lie far from this mean."]}, "run_times": ["r²SCAN relaxation of the crystal, with a search for lower electronic states, in our DFT code (4 atoms): 19 s on 32 vCPUs (AMD EPYC 9755).", "r²SCAN Fermi sheets at 295 K, with their orbits in a magnetic field, in our DFT code (4 atoms): 277 s on 16 vCPUs (Intel Xeon).", "r²SCAN Fermi sheets at 0 K, with their orbits in a magnetic field, in our DFT code, 2 runs (4 atoms): 30 to 43 s each on 16 vCPUs (AMD EPYC, Intel Xeon).", "PBEsol Fermi sheets at 295 K, with their orbits in a magnetic field, in our DFT code (4 atoms): 96 s on 16 vCPUs (AMD EPYC).", "LAK Fermi sheets at 295 K, with their orbits in a magnetic field, in our DFT code (4 atoms): 197 s on 16 vCPUs (Intel Xeon).", "HSE06 Fermi sheets at 295 K, with their orbits in a magnetic field, in our DFT code (4 atoms): 71 s on 16 vCPUs (AMD EPYC).", "r²SCAN phonons and their Hall coefficient, in our DFT code (4 atoms): 6,132 s on 32 vCPUs (AMD EPYC).", "PBEsol relaxation of the crystal, with a search for lower electronic states, in our DFT code (4 atoms): 17 s on 32 vCPUs (AMD EPYC).", "PBEsol phonons and their Hall coefficient, in our DFT code (4 atoms): 9,924 s on 32 vCPUs (Intel Xeon).", "RPBE relaxation of the crystal, with a search for lower electronic states, in our DFT code (4 atoms): 23 s on 32 vCPUs (AMD EPYC 9755).", "RPBE phonons and their Hall coefficient, in our DFT code (4 atoms): 5,762 s on 32 vCPUs (AMD EPYC)."]}